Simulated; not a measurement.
{"formula": "LaOs2", "space_group": "P6_3/mmc", "property": "relaxed structure and ground state", "method": {"name": "revPBE+D3", "program": "dft", "in_general": "The crystal is relaxed with density functional theory in a plane-wave PAW code, using revPBE+D3, with spin. That is revPBE, a GGA functional, with the D3(BJ) correction for dispersion forces. DFT starts from a learned potential's guess (PET-MAD or PET-OMat) where that lies near the starting structure, and from the starting structure too where the guess goes far. A few collinear magnetic orders are tried wherever a moment survives, and the relaxation keeps the starting symmetry unless such an order lowers it. All this is at 0 K, for perfectly ordered crystals, without zero-point energy, spin–orbit coupling or a Hubbard U."}, "values": {"volume_Å3_per_atom": 18.69, "density_g_per_cm3": 15.39, "formation_energy_eV_per_atom": -0.021, "band_gap_eV": 0.0, "magnetic_order": "none"}, "structure": {"cell": {"a": 5.324, "c": 9.134}, "sites": [["La", "4f", "1/3", "2/3", 0.0645], ["Os", "2a", 0, 0, 0], ["Os", "6h", 0.8308, 0.6616, 0.25]], "relaxed_in": "revPBE+D3", "starting_structure": "a calculated one from the Materials Project", "before_relaxation": {"space_group": "P6_3/mmc", "cell": {"a": 5.346, "c": 9.327}, "sites": [["La", "4f", "1/3", "2/3", 0.0651], ["Os", "2a", 0, 0, 0], ["Os", "6h", 0.8308, 0.6616, 0.25]]}}, "notes_on_the_results": {"notes": ["Relaxed LaOs₂: space group P6_3/mmc, 12 atoms in the primitive cell, 18.69 Å³ per atom, 15.39 g/cm³", "Neighbours: La has 12 Os (3 at 3.13, 6 at 3.16 and 3 at 3.25 Å) and 4 La (3 at 3.29 and 1 at 3.39 Å). Os1 has 6 Os at 2.77 Å and 6 La at 3.13 Å [icosahedron]. Os2 has 6 Os (2 at 2.62, 2 at 2.70 and 2 at 2.77 Å) and 6 La (4 at 3.16 and 2 at 3.25 Å) [icosahedron].", "Formation energy: −0.021 eV per atom, from double hcp La (space group P6_3/mmc) and hcp Os (space group P6_3/mmc).", "Magnetism: no moments. No lower state came from starting with parallel or opposed spins.", "Band gap (revPBE+D3): none, so it is a metal. The density of states at the Fermi level, averaged over about 0.1 eV, is 1.05 per eV per atom."]}, "run_times": {"this_calculation": ["revPBE+D3 single point, 15 runs (12 atoms): from 6 s (192 k-points, light settings) to 49 s (196 k-points, spin-polarised, light settings) on 4 vCPUs, summing to 6.2 min.", "revPBE+D3 single point, 4 runs (spin-polarised, light settings): from 13 s (24 atoms, 96 k-points) to 45 s (12 atoms, 196 k-points) on 16 vCPUs, summing to 99 s.", "revPBE+D3 relaxation (12 atoms, 245 k-points, 7 steps): 30 s on 4 vCPUs (Intel Xeon).", "revPBE+D3 relaxation (12 atoms, 600 k-points, 5 steps): 12 s on 16 vCPUs (AMD EPYC).", "revPBE+D3 single point with band energies (12 atoms, 320 k-points, bands at 112 k-points): 39 s on 4 vCPUs (Intel Xeon).", "s-dftd3, D3 dispersion energies at several volumes (12 atoms): 1 s on 4 vCPUs (AMD EPYC).", "Together these used 59 vCPU-minutes."]}}